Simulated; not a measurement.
{"formula": "LiNO3", "space_group": "R-3c", "property": "relaxed structure and ground state", "method": {"name": "LDA", "program": "dft", "in_general": "The crystal is relaxed with density functional theory in a plane-wave PAW code, using LDA, the local density approximation, with spin. DFT starts from a learned potential's guess (PET-MAD or PET-OMat) where that lies near the starting structure, and from the starting structure too where the guess goes far. A few collinear magnetic orders are tried wherever a moment survives, and the relaxation keeps the starting symmetry unless such an order lowers it. All this is at 0 K, for perfectly ordered crystals, without zero-point energy, spin–orbit coupling, a Hubbard U or long-range dispersion forces.", "caveats": ["Its PAW files were made for PBE, and in tests two programs' LDA formation energies typically differed by 0.01 eV per atom, and by 0.02 in oxides."]}, "structure": {"cell": {"a": 4.59, "c": 14.326}, "sites": [["Li", "6b", 0, 0, 0], ["N", "6a", 0, 0, 0.25], ["O", "18e", 0.2709, 0, 0.25]], "relaxed_in": "LDA", "starting_structure": "a calculated one from the Materials Project", "before_relaxation": {"space_group": "R-3c", "cell": {"a": 4.655, "c": 14.836}, "sites": [["Li", "6b", 0, 0, 0], ["N", "6a", 0, 0, 0.25], ["O", "18e", 0.2702, 0, 0.25]]}}, "values": {"volume_Å3_per_atom": 8.71, "density_g_per_cm3": 2.63, "formation_energy_eV_per_atom": -1.344, "band_gap_eV": 3.12, "least_direct_gap_eV": 3.48, "magnetic_order": "none"}, "notes_on_the_results": {"notes": ["Relaxed LiNO₃: space group R-3c, 10 atoms in the primitive cell, 8.71 Å³ per atom, 2.63 g/cm³", "Neighbours: Li has 6 O at 2.07 Å [LiO₆ octahedron]. N has 3 O at 1.24 Å. O has 1 N at 1.24 Å and 2 Li at 2.07 Å. The shortest Li–Li distance is 3.57 Å.", "Formation energy: −1.344 eV per atom, from bcc Li (space group Im-3m), N₂ molecules and O₂ molecules.", "Magnetism: no moments survive from a start with parallel spins.", "Band gap (LDA): 3.12 eV, indirect, from a point near k = (0.2, 0.4, 1) to a point near k = (0, 0, 0.86). The least direct gap is 3.48 eV, at the zone-boundary point k = (0, 0.5, 1). Here k is in the reciprocal axes of the conventional cell."]}, "run_times": {"this_calculation": ["LDA single point, 2 runs (10 atoms): 3 s (100 k-points, spin-polarised) and 4 s (448 k-points) on 4 vCPUs (AMD EPYC).", "LDA relaxation (10 atoms, 100 k-points, 6 steps): 4 s on 4 vCPUs (AMD EPYC).", "LDA single point with band energies, 3 runs (10 atoms, 100 k-points): from 3 s (bands at 18 k-points) to 4 s (bands at 57 k-points) on 4 vCPUs (AMD EPYC), summing to 11 s.", "Together these used 88 vCPU-seconds."]}}